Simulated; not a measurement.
{"formula": "LaIrGa2", "space_group": "P2_1/m", "property": "relaxed structure and formation energy", "method": {"name": "r²SCAN", "program": "dft", "known_error": "On alloys and other crystals with few anions or none in our tests, it missed measured formation enthalpies by 0.05 eV per atom and volumes by 1.5% on average. Its competing phases and elements may have used any of our builds. Put on one zero, their energies agreed within 0.13 meV per atom in nine of ten, but about one magnetic run in fifty ended in another state."}, "notes": ["The values with spin–orbit coupling rest on a further run, with no atom moved. All the others leave it out.", "The hull is built from a list of measured and predicted phases of these elements, in the same method. Most of those were relaxed by a learned potential and then loosely by DFT, which in a few left the potential's cell as it was.", "In our tests the cohesive energies of 22 transition metals missed by 0.4 eV per atom on average, and a compound carries its elements' errors in proportion.", "The states at the Fermi level are averaged over about 0.1 eV.", "The formation energy is relative to double hcp La, fcc Ir and α-Ga."], "values": {"formation_energy_eV_per_atom": -0.789, "energy_above_hull_meV_per_atom": 44, "cohesive_energy_eV_per_atom": 4.97, "band_gap_eV": 0.0, "states_at_fermi_level_per_eV_per_atom": 0.59, "unenhanced_sommerfeld_coefficient_mJ_per_K2_per_mol_of_atoms": 1.39, "density_g_per_cm3": 9.63, "volume_Å3_per_atom": 20.29, "magnetic_order": "none", "formation_energy_with_spin_orbit_eV_per_atom": -0.785, "band_gap_with_spin_orbit_eV": 0.0, "states_at_fermi_level_with_spin_orbit_per_eV_per_atom": 0.53, "dimensions_of_bonding": 3, "is_polar": false, "nearest_neighbours_Å": {"Ir–Ga": 2.59, "La–Ir": 2.96}, "neighbours": {"La": "3 Ir (1 at 2.96, 1 at 3.04 and 1 at 3.38 Å), 10 Ga at 3.19 to 3.52 Å and 2 La at 3.83 Å", "Ir": "6 Ga (2 at 2.59 and 4 at 2.61 Å) and 3 La (1 at 2.96, 1 at 3.04 and 1 at 3.38 Å)", "Ga": "3 Ir (1 at 2.59 and 2 at 2.61 Å), 4 Ga at 2.75 to 3.46 Å and 5 La at 3.19 to 3.52 Å"}, "lowest_mixture_of_other_formulas": [{"formula": "La2Ir3Ga5", "space_group": "Ibam", "share_of_atoms": 0.625, "formation_energy_eV_per_atom": -0.831, "structure_is_from": "Alexandria"}, {"formula": "LaGa2", "space_group": "P6/mmm", "share_of_atoms": 0.188, "formation_energy_eV_per_atom": -0.819, "structure_is_from": "the Materials Project"}, {"formula": "LaIrGa", "space_group": "Pnma", "share_of_atoms": 0.188, "formation_energy_eV_per_atom": -0.853, "structure_is_by_analogy": true}], "energy_above_that_mixture_meV_per_atom": 44}, "structure": {"cell": {"a": 4.265, "b": 7.115, "c": 5.647, "beta": 108.66}, "sites": [["La", "2e", 0.0603, 0.25, 0.1326], ["Ir", "2e", 0.8106, 0.25, 0.5803], ["Ga", "4f", 0.3569, 0.0567, 0.6852]], "relaxed_in": "r²SCAN", "before_relaxation": {"source": "a calculated one from the Alexandria database", "space_group": "P2_1/m", "cell": {"a": 4.268, "b": 7.389, "c": 5.595, "beta": 111.58}, "sites": [["La", "2e", 0.0666, 0.25, 0.1361], ["Ir", "2e", 0.7951, 0.25, 0.5802], ["Ga", "4f", 0.3486, 0.0543, 0.6913]]}}, "notes_on_the_results": {"notes": ["DFT reaches this structure both by itself and after a learned potential has taken the relaxation's first steps. No distortion of lower symmetry was looked for, except any that an order of spins or orbitals brings, so the crystal may be unstable against one.", "Another structure of this formula, one built by analogy with a form of LaIrIn₂, in space group Cmcm, lies 1 meV per atom above the crystal, which counts as a tie, and has nearly the same volume.", "No lower state came from starting with parallel or opposed spins."]}, "run_times": {"relaxation_and_ground_state": ["The learned potential PET-MAD, first guess at the structure, which DFT may not use (8 atoms): 15 s on 4 vCPUs (AMD EPYC).", "r²SCAN single point, 9 runs (8 atoms): from 13 s (224 k-points, light settings) to 33 s (192 k-points, spin-polarised, light settings) on 4 vCPUs (AMD EPYC), summing to 3.0 min.", "r²SCAN single point, 5 runs: from 12 s (8 atoms, 540 k-points) to 19 s (16 atoms, 112 k-points, spin-polarised, light settings) on 16 vCPUs (AMD EPYC), summing to 78 s.", "r²SCAN relaxation, 3 runs (8 atoms): from 11 s (108 k-points, 8 steps) to 21 s (252 k-points, 10 steps) on 16 vCPUs (AMD EPYC), summing to 52 s.", "r²SCAN single point with band energies (8 atoms, 280 k-points, bands at 385 k-points): 14 s on 16 vCPUs (AMD EPYC).", "r²SCAN single point with density of states (8 atoms, 108 k-points, 864-point k-mesh for the density of states): 10 s on 16 vCPUs (AMD EPYC).", "r²SCAN+SOC single point with density of states (8 atoms, 108 k-points, 864-point k-mesh for the density of states): 29 s on 16 vCPUs (AMD EPYC).", "Together these used 62 vCPU-minutes."]}}